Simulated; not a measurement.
{"formula": "NaNbO2", "space_group": "P6_3/mmc", "property": "orbital make-up of the electronic states", "method": {"name": "r²SCAN, with Löwdin's projections of the states", "program": "our DFT code", "known_error": "In our tests on 61 crystals, our DFT code and VASP agreed within 0.05 eV on a centre and 1 point on a share nine times in ten, but another choice of orbitals often changes a share by 10 to 60% of itself, and typically moves a centre by 0.1 eV, or by 0.3 for an early metal's d and 0.7 for a metal's p."}, "notes": ["Our DFT code projects the states on free atoms' orbitals, made orthogonal by Löwdin's method, and our own script averages over energy, so counts and shares are approximate.", "A shell's centre is the mean energy of the middle 80% of its filled states, over all its element's atoms, and its marks are the means around their 10% and 90% points. Its count includes its share of the bonds, so a formally empty shell has one too.", "What a shell has below the lowest energy that is counted, as in the 2s bands of N, O and F, is left out, so its count can be short.", "Energies are from the valence-band top, and states are counted down to −12 eV. A shell may have gaps between its marks, so its centre is a mean and needn't be a level. Weight in a distant band can pull a mark far out, and the centre too.", "The shares of the highest filled and the lowest empty state are means over any states that are degenerate with them. Those within 0.3 eV can differ, since a flatter band nearby can outweigh that state.", "The rest of the states lies in shells that aren't named, such as most elements' outer s, or in no orbital, as between the atoms. Most metals' empty p shells aren't projected on, so their neighbours' counts and shares take in part of that weight.", "The remaining notes are on the crystal's structure and ground state.", "The gap in r²SCAN is typically 20 to 30% too narrow, by our tests."], "structure": {"cell": {"a": 2.957, "c": 11.507}, "sites": [["Na", "2a", 0, 0, 0], ["Nb", "2c", "1/3", "2/3", 0.25], ["O", "4f", "1/3", "2/3", 0.6367]], "relaxed_in": "r²SCAN", "starting_structure": "a measured one from the Crystallography Open Database"}, "values": {"filled_shells": {"Nb 4d": {"electrons_per_atom": 3.3, "centre_eV": -3.8, "lower_mark_eV": -7.4, "upper_mark_eV": -0.9}, "O 2p": {"electrons_per_atom": 5.0, "centre_eV": -5.67, "lower_mark_eV": -7.3, "upper_mark_eV": -4.3}}, "shares_within_0.3_eV_of_the_valence_band_top_percent": {"Nb 4d": 65, "O 2p": 31, "the rest": 5}, "shares_within_0.3_eV_of_the_conduction_band_bottom_percent": {"Nb 4d": 69, "O 2p": 22, "the rest": 9}, "shares_of_the_highest_filled_state_percent": {"Nb 4d": 63, "O 2p": 33, "the rest": 3}, "shares_of_the_lowest_empty_state_percent": {"Nb 4d": 61, "O 2p": 18, "the rest": 21}}, "ground_state": {"method": "r²SCAN", "program": "our DFT code", "energy_above_hull_meV_per_atom": 0, "magnetic_order": "none"}, "run_times": {"this_property": ["Our DFT code, r²SCAN single point with density of states (8 atoms, 300 k-points, 2,420-point k-mesh for the density of states): 12 s on 4 vCPUs (AMD EPYC)."]}}